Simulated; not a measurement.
{"formula": "Ca3Ti2O7", "space_group": "I4/mmm", "property": "infrared spectrum", "method": {"name": "r²SCAN, from the harmonic vibrations at Γ and the Born charges", "program": "dft", "known_error": "In our tests of r²SCAN on 200 measured infrared and Raman lines of 41 crystals, half of the frequencies were within 1.6% and nine in ten within 7%, soft ones worst, but no intensity was compared with a measurement."}, "notes": ["By symmetry, the optical modes are 4A1g + B1g + 5Eg, seen in Raman spectra alone; 5A2u + 6Eu, seen in infrared spectra alone; and B2u, seen in neither.", "Only a few kinds of bond are examined in naming a mode's motion, so it may also stretch others.", "The lines are at their harmonic, transverse frequencies, and a negative one is imaginary. Stability away from Γ wasn't calculated. Intensities are areas, averaged over directions and for a mole of the formula as it's written. A relative one has the largest as 100, and is null where symmetry forbids the line. Brackets give the direction of the field that is absorbed. Only the main shares of the kinetic energy are given.", "The remaining notes are on the crystal's structure and ground state.", "The gap in r²SCAN is typically 20 to 30% too narrow, by our tests."], "caution": "Some of these results are doubtful; see the notes after them.", "values": {"infrared_active_lines": 11, "strongest_line_cm-1": null, "as_calculated_for_the_unstable_structure": {"strongest_line_cm-1": null, "its_intensity_km_per_mol": null, "total_intensity_km_per_mol": 20641, "highest_polar_longitudinal_frequency_cm-1": 826, "lines": [{"frequency_cm-1": -77, "symmetry": "Eu (⊥ c)", "relative_intensity": 100, "raman_active": false, "kinetic_energy": "Ca 54%, O 45%"}, {"frequency_cm-1": 74, "symmetry": "Eg", "relative_intensity": null, "raman_active": true, "kinetic_energy": "Ca 66%, Ti 23%"}, {"frequency_cm-1": 76, "symmetry": "Eu (⊥ c)", "relative_intensity": 23, "raman_active": false, "kinetic_energy": "Ca 69%, O 30%"}, {"frequency_cm-1": 134, "symmetry": "Eg", "relative_intensity": null, "raman_active": true, "kinetic_energy": "O 81%"}, {"frequency_cm-1": 171, "symmetry": "A2u (∥ c)", "relative_intensity": 16, "raman_active": false, "kinetic_energy": "Ca 72%, O 23%"}, {"frequency_cm-1": 186, "symmetry": "Eu (⊥ c)", "relative_intensity": 17, "raman_active": false, "kinetic_energy": "O 89%"}, {"frequency_cm-1": 199, "symmetry": "Eg", "relative_intensity": null, "raman_active": true, "kinetic_energy": "Ti 56%, O 40%"}, {"frequency_cm-1": 218, "symmetry": "Eu (⊥ c)", "relative_intensity": 54, "raman_active": false, "kinetic_energy": "Ti 68%, Ca 25%"}, {"frequency_cm-1": 233, "symmetry": "A1g", "relative_intensity": null, "raman_active": true, "kinetic_energy": "Ti 50%, O 50%"}, {"frequency_cm-1": 244, "symmetry": "B2u", "relative_intensity": null, "raman_active": false, "kinetic_energy": "O 100%"}, {"frequency_cm-1": 247, "symmetry": "A2u (∥ c)", "relative_intensity": 23, "raman_active": false, "kinetic_energy": "Ca 73%, O 27%"}, {"frequency_cm-1": 262, "symmetry": "Eg", "relative_intensity": null, "raman_active": true, "kinetic_energy": "O 68%, Ca 21%"}, {"frequency_cm-1": 265, "symmetry": "B1g", "relative_intensity": null, "raman_active": true, "kinetic_energy": "O 100%"}, {"frequency_cm-1": 268, "symmetry": "Eu (⊥ c)", "relative_intensity": 2, "raman_active": false, "kinetic_energy": "O 95%"}, {"frequency_cm-1": 281, "symmetry": "A1g", "relative_intensity": null, "raman_active": true, "kinetic_energy": "Ca 97%"}, {"frequency_cm-1": 315, "symmetry": "A2u (∥ c)", "relative_intensity": 53, "raman_active": false, "kinetic_energy": "Ti 64%, O 25%", "motion": "stretches Ti–O"}, {"frequency_cm-1": 501, "symmetry": "A1g", "relative_intensity": null, "raman_active": true, "kinetic_energy": "O 70%, Ti 28%"}, {"frequency_cm-1": 544, "symmetry": "A2u (∥ c)", "relative_intensity": 28, "raman_active": false, "kinetic_energy": "O 97%", "motion": "stretches Ti–O"}, {"frequency_cm-1": 594, "symmetry": "Eg", "relative_intensity": null, "raman_active": true, "kinetic_energy": "O 99%", "motion": "stretches Ti–O"}, {"frequency_cm-1": 605, "symmetry": "Eu (⊥ c)", "relative_intensity": 79, "raman_active": false, "kinetic_energy": "O 99%", "motion": "stretches Ti–O"}, {"frequency_cm-1": 680, "symmetry": "A1g", "relative_intensity": null, "raman_active": true, "kinetic_energy": "O 79%, Ti 20%", "motion": "stretches Ti–O"}, {"frequency_cm-1": 757, "symmetry": "A2u (∥ c)", "relative_intensity": 0, "raman_active": false, "kinetic_energy": "O 95%", "motion": "stretches Ti–O"}]}}, "structure": {"cell": {"a": 3.842, "c": 19.48}, "sites": [["Ca", "2a", 0, 0, 0], ["Ca", "4e", 0, 0, 0.1851], ["Ti", "4e", 0, 0, 0.3993], ["O", "2b", 0, 0, 0.5], ["O", "4e", 0, 0, 0.3003], ["O", "8g", 0, 0.5, 0.0987]], "relaxed_in": "r²SCAN", "starting_structure": "a guess, made by putting other elements into another crystal's structure, and relaxing or resizing it with learned potentials"}, "ground_state": {"method": "r²SCAN", "program": "dft", "energy_above_hull_meV_per_atom": 47, "magnetic_order": "none"}, "notes_on_the_results": {"notes": ["The mode at 77i cm⁻¹ would give the strongest line if its frequency were real. No line or strength counts as a value, since the structure is unstable.", "The Born charges, as means over directions and each element's atoms, are 2.49 for Ca, 6.56 for Ti and −2.94 for O. A line's dipole needn't follow from the mean Born charges, since their principal values run from −5.47 to −1.70 for O.", "An imaginary frequency means that in r²SCAN the crystal would distort along that vibration. Moving the atoms along the vibration at 77i cm⁻¹ would lower the space group to Imm2 or Fmm2, or further, depending on how its components are combined.", "The remaining notes are on the crystal's structure and ground state.", "Another structure of this formula, one from the Materials Project in space group Cmc2_1, lies 36 meV per atom below the crystal."]}, "run_times": {"this_property": ["r²SCAN DFPT Γ-point phonons, permittivity and Born charges with their ground state (12 atoms, 100 k-points, further k-points of its own for the field's response): 23 s on 16 vCPUs (AMD EPYC)."]}}